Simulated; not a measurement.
{"formula": "Ti2Ag", "space_group": "I4/mmm", "property": "relaxed structure and ground state", "method": {"name": "PBE", "program": "dft", "in_general": "The crystal is relaxed with density functional theory in a plane-wave PAW code, using PBE, a GGA functional, with spin. DFT starts from a learned potential's guess (PET-MAD or PET-OMat) where that lies near the starting structure, and from the starting structure too where the guess goes far. A few collinear magnetic orders are tried wherever a moment survives, and the relaxation keeps the starting symmetry unless such an order lowers it. All this is at 0 K, for perfectly ordered crystals, without zero-point energy, spin–orbit coupling, a Hubbard U or long-range dispersion forces."}, "structure": {"cell": {"a": 2.943, "c": 12.038}, "sites": [["Ti", "4e", 0, 0, 0.3276], ["Ag", "2a", 0, 0, 0]], "relaxed_in": "PBE", "starting_structure": "a calculated one from the Materials Project", "before_relaxation": {"space_group": "I4/mmm", "cell": {"a": 2.945, "c": 11.824}, "sites": [["Ti", "4e", 0, 0, 0.3285], ["Ag", "2a", 0, 0, 0]]}}, "values": {"volume_Å3_per_atom": 17.38, "density_g_per_cm3": 6.49, "formation_energy_eV_per_atom": -0.069, "band_gap_eV": 0.0, "magnetic_order": "none"}, "notes_on_the_results": {"notes": ["Relaxed Ti₂Ag: space group I4/mmm, 3 atoms in the primitive cell, 17.38 Å³ per atom, 6.49 g/cm³", "Neighbours: Ti has 8 Ti (4 at 2.80 and 4 at 2.94 Å) and 4 Ag at 2.94 Å [cuboctahedron]. Ag has 8 Ti at 2.94 Å and 4 Ag at 2.94 Å [cuboctahedron].", "Formation energy: −0.069 eV per atom, from hcp Ti (space group P6_3/mmc) and fcc Ag (space group Fm-3m).", "Magnetism: no moments. No lower state came from starting with parallel spins.", "Band gap (PBE): none, so it is a metal. The density of states at the Fermi level, averaged over about 0.1 eV, is 0.70 per eV per atom."]}, "run_times": {"this_calculation": ["PBE single point, 4 runs (3 atoms): from 4 s (243 k-points, spin-polarised) to 6 s (576 k-points, spin-polarised, light settings) on 4 vCPUs, summing to 19 s.", "PBE relaxation, 2 runs (3 atoms, 7 steps): 6 s (800 k-points) and 20 s (4,096 k-points) on 4 vCPUs.", "PBE single point with band energies (3 atoms, 800 k-points, bands at 346 k-points): 8 s on 4 vCPUs (Intel Xeon).", "Together these used 3.5 vCPU-minutes."]}}